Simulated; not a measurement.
{"fragment": "HCOOH", "formula": "CH2O2", "covered_by": "acac*, 3 in the cell, or 1.9 a nm²", "abbreviations": {"acac": "acetylacetonate, C5H7O2"}, "face": "Ir(111)", "about": "Part of a network of reactions for the thermal atomic layer deposition of Ir on itself. The slab was cut from the crystal at rev-vdW-DF2's lattice (a = 3.859 Å), and is 11.1 Å thick, with its lowest 67% of atoms held. In rev-vdW-DF2's tests of this slab with Cl, CO and an adatom, a finer k-mesh than the energies' moved an energy of adsorption by up to 0.02 eV (1.0%), a wider cell (where the site was the same) by 0.05 eV (2.3%), and more held layers by 0.06 eV (2.9%), where the percentages are of those energies' mean size.", "method": "Plane-wave PAW DFT in our DFT code. rev-vdW-DF2 made the structures and vibrations, from starts that learned potentials proposed, and r²SCAN+rVV10, optB88-vdW and RPBE are single points on those structures. optB88-vdW is close kin to rev-vdW-DF2, so their agreement shows little. RPBE has no dispersion, so it binds large fragments too weakly, to the slab and to each other. A star marks what is adsorbed. Energies are electronic, with no zero-point energy unless they say so. PET-MAD ran with D3 dispersion. The slab is Ir150, with its lowest 100 atoms held, in a cell of 1.61 nm² by 30 Å, with a dipole correction. Its k-mesh is 2×2 shifted for structures and 3×3 shifted for energies, which are extrapolated from a Gaussian smearing of 0.2 eV. Each energy had a search for lower electronic states. rev-vdW-DF2's also tested for a magnet, and the other methods have spin only where it found one. In a bond or a structure the slab's atoms are marked (s) and the layer's (l), and z is from the slab's highest atom under the layer alone. Atoms count as bonded within 1.22 times the sum of their covalent radii plus 0.1 Å, and hollows of different stacking aren't told apart. Wavenumbers are with the slab held still, so by the reduced mass the stretch of a bond to one of its atoms is too low, by up to about half where that atom is much the lighter. The layer is held still too, so the stretch of a heavy atom's bond to one of its light atoms can be several times too low. The layer's copies are spectators, and whatever the equation names is added to them. Every structure has that same count, which stay whole on the slab but are arranged anew, and its energy is taken against the layer alone, as its own search arranged it, which needn't be the lowest way. What is added can squeeze the spectators into the rest of a small cell, which can cost more than on a wide face at this coverage. Only a metal atom that is added, bare or in a complex, may bond to spectators, and not if one of its ligands is their like. Any other bond to one counts as another species, and so as another step. Whether such a layer would form, or last at a process's temperature, isn't tested here.", "the_layer_alone_in_rev-vdW-DF2": {"copies_by_their_bonds": {"C to 1 Ir (×2); O to 1 Ir (×2)": 3}}, "known_errors": ["Against 9 binding energies of H, O and small molecules on Ru, Rh and Ir, derived from measurements, the mean absolute error was 0.33 eV (29% of the mean size) in rev-vdW-DF2, 0.49 (43%) in r²SCAN+rVV10, 0.33 (29%) in optB88-vdW and 0.29 (25%) in RPBE. In rev-vdW-DF2, all of them were too strong. RPBE's error is mostly that of NH₃ and two alkanes, which it binds too weakly or not at all. In rev-vdW-DF2, 7 differences between them of over 0.2 eV (0.61 on average) were 25% off, and 100% had the right sign. So rev-vdW-DF2 missed our pass mark (0.2 eV and 25%, with differences under 50% off and 85% right in sign). Trends between faces are barely tested. No measured case had a halogen, a precursor or a large ligand, or was on Mo or a compound.", "That check is of clean faces. Among spectators only two values were checked, water's binding among O on Ru and CO's barrier to burning among O on Rh (with 0.44 of a layer, against the measured 0.5), and the mean absolute error was 0.18 eV (20% of the mean size) in rev-vdW-DF2, 0.33 (37%) in r²SCAN+rVV10, 0.18 (21%) in optB88-vdW and 0.27 (30%) in RPBE. These are too few for a pass.", "A lower arrangement may exist. A fragment that is no step's reactant has seldom had such a start.", "Of 161 random states and tops on covered faces, a search twice as long from another seed found one lower by over 0.1 eV for 29 (18%), by 1.12 eV at most, and only a higher one for 25. It found one for 1 of the 2 that had none.", "In 14 random cases with no spin in the narrower cells, VASP's r²SCAN+rVV10 gave the saddles' heights over their two ends within 0.008 eV of this program's on average (1.0% of their mean size), and 0.04 eV at worst."], "search": "The learned potential PET-MAD relaxed 73 starts, and then 32 changes to the lowest. Some were set aside, as it broke up (4 starts); it bonded to a spectator (2 starts). Another learned potential relaxed the lowest again. DFT relaxed 4 of the proposed structures.", "reaction": "HCOOH(g) → HCOOH*", "its_energy_eV": {"covered": {"rev-vdW-DF2": -0.75, "r²SCAN+rVV10": -0.96, "optB88-vdW": -0.83, "RPBE": 0.06, "range": "1.02 eV, 157% of their mean size (0.21 eV without RPBE)", "signs": "differ, but only by RPBE's"}, "clean": {"rev-vdW-DF2": -0.74, "r²SCAN+rVV10": -0.96, "optB88-vdW": -0.75, "RPBE": -0.06}}, "rise_from_the_clean_face_eV": {"rev-vdW-DF2": -0.01, "r²SCAN+rVV10": 0.0, "optB88-vdW": -0.07, "RPBE": 0.11, "range": "0.18 eV, of values near zero (0.07 eV without RPBE)", "signs": "differ, but only by RPBE's"}, "in_rev-vdW-DF2": {"bonded": "O to 1 Ir", "bonded_on_the_clean_face": "O to 1 Ir", "bonds_to_the_slab_Å": {"O1–Ir(s)": [2.33]}, "own_bonds_Å": {"O1–C2": 1.24, "C2–H3": 1.11, "C2–O4": 1.3, "O4–H5": 1.05}, "bader_charge_e": -0.01, "bader_charges_e": {"O1": -1.14, "C2": 1.58, "H3": 0.07, "O4": -1.15, "H5": 0.64}, "work_function_eV": {"the_layer_alone": 4.07, "with_it": 3.93}, "wavenumbers_cm-1": "45 92 109 128 217 250 679 969 1060 1245 1349 1404 1571 2276 2934", "to_the_nearest_spectators_Å": ["H5–O(l) 1.45", "O1–H(l) 2.64", "O1–H(l) 2.99"], "structure_Å": "O1 0.00 0.00 2.26; C2 -0.73 -0.21 3.24; H3 -0.84 0.56 4.02; O4 -1.43 -1.28 3.50; H5 -1.25 -2.06 2.82; Ir(s) -0.05 -0.34 -0.05; O(l) -0.92 -3.11 1.88; H(l) 2.61 0.31 2.56; H(l) 0.12 2.93 2.89"}, "notes": ["Some of the clean face's values are from a cell of another width."], "run_times": ["a search for a fragment's layers with the learned potential PET-MAD (276 atoms): 7,503 s on 16 vCPUs (AMD EPYC).", "anneals by molecular dynamics, and relaxations with a learned potential, and not DFT (192 atoms): 112 s on one shared H100.", "relaxations with a learned potential, and not DFT, 2 runs (192 to 197 atoms): 2 to 3 s each on one shared H100.", "rev-vdW-DF2 relaxation of a slab in our DFT code, 8 runs (192 to 197 atoms): 394 to 902 s each on 16 vCPUs (AMD EPYC, Intel Xeon).", "a run of our DFT code that needed more memory, 3 runs (192 to 197 atoms): 279 to 594 s each on 16 vCPUs (AMD EPYC, Intel Xeon).", "rev-vdW-DF2 single point on a slab in our DFT code, with a search for lower electronic states, 3 runs (192 to 197 atoms): 738 to 841 s each on 32 vCPUs (AMD EPYC).", "a search for a fragment's poses with the learned potential PET-MAD (155 atoms): 1,364 s on 16 vCPUs (AMD EPYC).", "a search for a fragment's poses among spectators with the learned potential PET-MAD (197 atoms): 1,527 s on 16 vCPUs (AMD EPYC).", "r²SCAN+rVV10 single point on a slab in our DFT code, with a search for lower electronic states, 2 runs (192 to 197 atoms): 957 to 1,512 s each on 16 vCPUs (AMD EPYC, Intel Xeon).", "optB88-vdW single point on a slab in our DFT code, with a search for lower electronic states, 2 runs (192 to 197 atoms): 313 to 366 s each on 16 vCPUs (AMD EPYC, Intel Xeon).", "RPBE single point on a slab in our DFT code, with a search for lower electronic states, 2 runs (192 to 197 atoms): 283 to 646 s each on 16 vCPUs (AMD EPYC, Intel Xeon).", "rev-vdW-DF2 single point on a slab in our DFT code, with a search for lower electronic states (192 atoms): 160 s on 16 vCPUs (AMD EPYC).", "rev-vdW-DF2 force constants of an adsorbate by finite differences in our DFT code (197 atoms): 3,371 s on 16 vCPUs (Intel Xeon)."]}